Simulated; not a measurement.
{"material": "amorphous SiO₂/largely crystalline HfO₂ with an oxide layer of Sr", "family": "dipole layers between amorphous silica and largely crystalline hafnia", "design": {"dopant": "Sr", "codopant": null, "share": 50}, "added_cations_1e14_per_cm2": {"Sr": 7.26}, "method": "Learned potentials made this structure. NEP89 quenched the two films, and PET-MAD relaxed them, and then, with every mass set to 25 u, melted the middle of the stack at 5000 K, held it at 3200 K for 4.5 ps, cooled it to 1400 K in 9 ps and then to 100 K, and relaxed it. r²SCAN at 500 eV (PAW, Γ point, dipole correction) then relaxed it for up to 12 steps, towards 0.12 eV/Å. Atoms tagged 0 stayed where the potentials put them, and those tagged 2 moved as one body. The undoped stacks' and crystalline oxides' values were calculated beforehand in the DFT code, with the same PAW files. A threshold shift is the vacuum step of a blank, which is the same stack with a layer of HfO₂, less this stack's.", "check_against_measurements": "This method missed its check: for six elements, differences between mean shifts were 0.32 V off, where 0.25 was allowed and predicting no change gives 0.44. That supports a large change's direction, and not its size. The other quantities are unchecked. Measured with Sr alone, in other stacks: the most negative of five caps of unknown dose (Kirsch et al., Applied Physics Letters, 2008), whose shifts were 0.25 to 0.6 V in size (Sivasubramani et al., VLSI Symposium 2007).", "limits": "There is no silicon channel, gate metal or fixed charge, and the layer was put at the interface by hand. The potentials have no explicit long-range electrostatics. PET-MAD's energies favour large dipoles more than r²SCAN's do, so it probably exaggerates differences between layers. The slab's free faces can set its gap. The melt's height is fixed by an assumed volume for each oxide, which the added thickness mostly repeats.", "note": "This is one small glass. Its step scatters from glass to glass by 0.6 to 1.2 V, depending on the layer, so only the mean of many is a prediction. A state's shares are as the DFT code divides it among the atoms, and another division would give other shares.", "zero_of_the_shifts": "The blank only adds HfO₂ to HfO₂, which should shift nothing, yet its vacuum step lies 0.26 ± 0.05 V from that of the stack with no layer, for an unknown cause. So the zero of these shifts is unsure by about that much, and those from the blank were mostly more negative than the measured ones.", "threshold_shift_of_all_cells_V": {"mean": -1.185, "standard_error": 0.085, "cells": 127, "mean_from_the_stack_with_no_layer": -0.909}, "r2SCAN": {"vacuum_step_hafnia_less_silica_eV": -0.831, "slab_gap_eV": 3.917, "highest_filled_state_shares": {"Si": 0.0, "O": 0.95, "Hf": 0.04, "Sr": 0.0}, "lowest_empty_state_shares": {"Si": 0.03, "O": 0.56, "Hf": 0.07, "Sr": 0.34}, "threshold_shift_V": -0.712, "largest_force_left_eV_per_angstrom": 0.098, "dopants": {"Sr": {"effective_coordination_number": 4.61, "oxygen_bond_angstrom": 2.461, "share_of_its_oxygens_on_Si": 0.37, "share_of_its_oxygens_on_Hf": 0.67}}, "Si_O_Si_bridges": 45, "oxygens_on_one_Si": 6, "O_O_bonds": 0}, "structure_from_the_learned_potentials": {"cell_angstrom": [10.5, 10.5, 29.0], "elements": "Si O Si Si Si O O O O Si O O Si O O O O O Si O O Si O O Si Si O Si O Si O O O O Si O O Si O Si O O O Si Si O Si Si Si O Si O O O Si O O O O O O O O Si O O O O O Si O O Hf O Hf O O O O O O Hf O O O Hf Hf O Hf O O Hf Hf Hf O O Hf O Hf O O Hf Hf Hf O Hf O O O Hf O O Hf Hf Hf O O O O O O Hf O O Hf O O O O O O O O O O Hf O O Hf Hf O O O O O O Sr O Sr O Sr Sr O Sr Sr O Sr O Sr O", "tags": "0000100111000100000111001101100111011011100001101100001110011011110010002212121222122121222221112111211221222211221221211221112222211111121111111111111111111111", "positions_angstrom": [[8.664, 9.329, 6.206], [10.185, 8.838, 6.145], [7.684, 6.596, 6.059], [7.259, 2.282, 8.485], [7.812, 8.852, 11.662], [2.057, 10.131, 6.127], [5.978, 1.662, 7.691], [0.148, 5.881, 12.245], [4.606, 7.706, 11.808], [2.805, 2.365, 9.062], [9.453, 3.037, 5.212], [3.985, 9.291, 7.602], [4.941, 5.082, 6.232], [10.049, 10.138, 9.367], [10.035, 4.465, 7.461], [1.264, 8.725, 8.191], [8.048, 9.364, 7.726], [1.68, 3.224, 8.258], [7.469, 8.053, 8.526], [3.796, 10.323, 12.245], [3.535, 7.368, 9.426], [2.469, 0.519, 11.49], [6.226, 5.941, 5.716], [8.746, 0.332, 5.596], [5.226, 4.394, 9.176], [3.924, 6.614, 10.792], [8.416, 2.32, 7.37], [9.233, 0.683, 10.292], [4.136, 3.239, 9.249], [5.539, 1.998, 6.145], [4.389, 0.881, 5.875], [8.985, 4.065, 11.983], [0.494, 7.724, 10.425], [7.824, 1.292, 9.647], [3.386, 0.126, 6.916], [2.624, 1.852, 10.602], [0.427, 4.675, 9.96], [2.026, 5.938, 6.08], [8.712, 10.228, 11.56], [4.9, 9.316, 11.598], [6.709, 3.694, 9.149], [6.88, 1.986, 5.223], [7.811, 8.13, 5.458], [4.512, 8.522, 8.903], [0.859, 4.606, 8.375], [10.043, 1.836, 10.976], [1.207, 2.359, 13.558], [1.22, 8.806, 6.569], [10.491, 4.373, 11.527], [4.947, 5.372, 10.492], [9.922, 4.499, 5.832], [8.8, 5.603, 5.437], [1.813, 5.718, 7.681], [5.887, 7.891, 8.385], [1.131, 7.092, 11.798], [1.153, 3.56, 12.425], [6.377, 9.597, 12.118], [4.932, 5.23, 7.836], [3.539, 5.602, 5.614], [1.893, 9.881, 10.527], [1.67, 0.932, 12.839], [0.9, 5.006, 5.316], [4.816, 9.633, 10.022], [0.771, 9.115, 9.648], [7.762, 8.204, 10.125], [8.206, 7.84, 12.789], [4.967, 3.49, 5.921], [1.839, 7.519, 5.827], [1.466, 8.162, 12.869], [8.409, 1.913, 5.799], [7.998, 6.759, 7.674], [3.024, 1.074, 8.16], [6.157, 5.278, 22.262], [7.269, 3.528, 21.971], [3.134, 7.324, 19.663], [9.99, 0.025, 21.774], [7.002, 3.615, 18.164], [7.6, 1.779, 23.785], [8.625, 1.8, 20.109], [4.791, 1.775, 23.737], [9.989, 3.521, 21.77], [3.493, 0.025, 23.361], [1.732, 3.175, 17.423], [2.021, 0.024, 21.969], [7.271, 0.03, 21.972], [1.076, 6.746, 16.239], [0.906, 1.775, 22.251], [9.756, 3.791, 18.435], [0.907, 8.775, 22.253], [2.349, 8.776, 23.783], [2.348, 1.778, 23.777], [8.745, 3.525, 23.358], [0.907, 5.274, 22.252], [8.104, 3.635, 19.846], [5.924, 1.896, 20.205], [3.207, 4.416, 19.615], [6.158, 8.779, 22.26], [4.029, 1.551, 18.498], [10.163, 7.05, 19.689], [8.541, 5.684, 19.664], [4.741, 0.028, 21.778], [4.9, 3.508, 19.312], [1.363, 3.654, 19.308], [8.744, 0.027, 23.36], [7.602, 5.276, 23.788], [8.784, 5.136, 17.213], [10.043, 1.776, 23.73], [4.792, 5.277, 23.736], [2.019, 7.025, 21.97], [6.155, 1.778, 22.261], [7.272, 6.594, 17.41], [10.072, 6.729, 17.75], [3.494, 7.024, 23.362], [3.491, 3.525, 23.361], [8.416, 10.452, 19.563], [9.988, 7.024, 21.77], [4.791, 8.775, 23.733], [1.069, 8.447, 20.105], [2.348, 5.275, 23.782], [4.892, 6.854, 18.896], [6.81, 10.494, 18.387], [8.747, 7.026, 23.361], [7.601, 8.782, 23.787], [1.128, 1.91, 20.124], [5.146, 0.072, 19.516], [6.214, 5.003, 20.175], [4.74, 7.026, 21.777], [10.043, 5.273, 23.727], [4.74, 3.525, 21.778], [2.02, 3.527, 21.965], [10.043, 8.77, 23.729], [4.561, 3.934, 17.308], [3.611, 9.218, 19.37], [5.107, 1.906, 15.567], [8.574, 8.322, 19.425], [6.838, 6.958, 19.429], [0.856, 5.46, 20.162], [7.269, 7.029, 21.977], [3.278, 2.149, 16.526], [6.153, 3.457, 16.106], [2.394, 2.802, 14.597], [6.19, 8.812, 20.217], [9.67, 0.048, 18.07], [2.702, 6.454, 15.15], [0.491, 8.512, 15.836], [2.215, 0.549, 16.44], [2.203, 9.542, 14.519], [2.318, 6.942, 17.933], [1.621, 10.472, 18.783], [8.157, 3.726, 15.801], [8.493, 5.71, 13.657], [3.382, 4.82, 13.6], [2.55, 6.141, 11.489], [10.175, 2.052, 16.645], [4.572, 6.321, 16.633], [5.604, 4.853, 14.858], [8.443, 1.945, 12.802], [9.983, 5.599, 15.608], [8.795, 8.666, 16.802], [10.31, 2.023, 14.255]]}, "structure_after_r2SCAN": {"cell_angstrom": [10.5, 10.5, 29.0], "elements": "Si O Si Si Si O O O O Si O O Si O O O O O Si O O Si O O Si Si O Si O Si O O O O Si O O Si O Si O O O Si Si O Si Si Si O Si O O O Si O O O O O O O O Si O O O O O Si O O Hf O Hf O O O O O O Hf O O O Hf Hf O Hf O O Hf Hf Hf O O Hf O Hf O O Hf Hf Hf O Hf O O O Hf O O Hf Hf Hf O O O O O O Hf O O Hf O O O O O O O O O O Hf O O Hf Hf O O O O O O Sr O Sr O Sr Sr O Sr Sr O Sr O Sr O", "tags": "0000100111000100000111001101100111011011100001101100001110011011110010002212121222122121222221112111211221222211221221211221112222211111121111111111111111111111", "positions_angstrom": [[8.664, 9.329, 6.206], [10.185, 8.838, 6.145], [7.684, 6.596, 6.059], [7.259, 2.282, 8.485], [7.76, 8.88, 11.658], [2.057, 10.131, 6.127], [5.978, 1.662, 7.691], [0.102, 5.961, 12.246], [4.575, 7.718, 11.797], [2.806, 2.366, 9.063], [9.453, 3.037, 5.212], [3.985, 9.291, 7.602], [4.941, 5.082, 6.232], [10.0, 10.133, 9.329], [10.035, 4.465, 7.461], [1.264, 8.725, 8.191], [8.048, 9.364, 7.726], [1.68, 3.224, 8.258], [7.469, 8.053, 8.526], [3.738, 10.356, 12.229], [3.528, 7.372, 9.413], [2.406, 0.543, 11.484], [6.226, 5.941, 5.716], [8.746, 0.332, 5.596], [5.222, 4.399, 9.176], [3.897, 6.62, 10.783], [8.416, 2.32, 7.37], [9.201, 0.67, 10.268], [4.14, 3.236, 9.246], [5.539, 1.998, 6.145], [4.389, 0.881, 5.875], [8.898, 4.163, 11.857], [0.435, 7.751, 10.396], [7.779, 1.282, 9.65], [3.386, 0.126, 6.916], [2.616, 1.874, 10.603], [0.406, 4.756, 9.932], [2.026, 5.938, 6.08], [8.67, 10.241, 11.544], [4.84, 9.336, 11.597], [6.705, 3.695, 9.146], [6.88, 1.986, 5.223], [7.811, 8.13, 5.458], [4.512, 8.522, 8.903], [0.859, 4.606, 8.375], [10.002, 1.842, 10.918], [1.025, 2.408, 13.467], [1.22, 8.806, 6.569], [10.419, 4.485, 11.481], [4.933, 5.383, 10.485], [9.922, 4.499, 5.832], [8.8, 5.603, 5.437], [1.813, 5.718, 7.681], [5.887, 7.891, 8.385], [1.106, 7.146, 11.762], [1.04, 3.607, 12.339], [6.321, 9.634, 12.111], [4.932, 5.23, 7.836], [3.539, 5.602, 5.614], [1.848, 9.93, 10.483], [1.582, 0.985, 12.807], [0.9, 5.006, 5.316], [4.787, 9.64, 10.019], [0.736, 9.135, 9.628], [7.735, 8.213, 10.13], [8.126, 7.897, 12.816], [4.967, 3.49, 5.921], [1.839, 7.519, 5.827], [1.512, 8.26, 12.756], [8.409, 1.913, 5.799], [7.998, 6.759, 7.674], [3.024, 1.074, 8.16], [5.746, 5.564, 22.115], [6.858, 3.815, 21.824], [2.757, 7.571, 19.546], [9.579, 0.312, 21.627], [6.713, 3.921, 18.023], [7.189, 2.066, 23.638], [8.278, 2.026, 19.927], [4.38, 2.062, 23.59], [9.578, 3.808, 21.623], [3.082, 0.312, 23.214], [1.394, 3.412, 17.299], [1.61, 0.311, 21.822], [6.86, 0.317, 21.825], [0.76, 6.863, 16.151], [0.494, 2.062, 22.104], [9.43, 4.044, 18.351], [0.496, 9.062, 22.106], [1.938, 9.063, 23.636], [1.937, 2.064, 23.63], [8.334, 3.812, 23.212], [0.496, 5.561, 22.105], [7.746, 3.861, 19.76], [5.582, 2.194, 20.058], [2.832, 4.736, 19.468], [5.747, 9.066, 22.113], [3.596, 1.847, 18.466], [9.765, 7.319, 19.545], [8.159, 5.938, 19.507], [4.33, 0.315, 21.631], [4.512, 3.807, 19.216], [0.993, 3.935, 19.17], [8.333, 0.314, 23.214], [7.191, 5.563, 23.641], [8.415, 5.351, 17.146], [9.632, 2.063, 23.583], [4.38, 5.563, 23.589], [1.608, 7.312, 21.823], [5.744, 2.065, 22.114], [6.91, 6.844, 17.262], [9.692, 6.961, 17.603], [3.083, 7.311, 23.215], [3.08, 3.812, 23.214], [7.94, 10.707, 19.323], [9.577, 7.311, 21.623], [4.38, 9.062, 23.586], [0.672, 8.709, 19.955], [1.937, 5.562, 23.635], [4.529, 7.174, 18.759], [6.322, 10.796, 18.194], [8.336, 7.312, 23.214], [7.19, 9.068, 23.64], [0.754, 2.199, 19.984], [4.71, 0.35, 19.401], [5.811, 5.292, 20.026], [4.329, 7.312, 21.63], [9.632, 5.56, 23.58], [4.329, 3.812, 21.631], [1.609, 3.814, 21.818], [9.632, 9.057, 23.582], [4.234, 4.17, 17.194], [3.211, 9.482, 19.246], [4.8, 2.086, 15.538], [8.195, 8.599, 19.219], [6.464, 7.241, 19.275], [0.476, 5.746, 20.018], [6.858, 7.316, 21.83], [2.953, 2.334, 16.482], [5.846, 3.648, 16.024], [2.134, 2.904, 14.55], [5.835, 9.117, 20.065], [9.214, 0.304, 17.843], [2.395, 6.584, 15.07], [0.162, 8.602, 15.646], [1.94, 0.705, 16.394], [1.96, 9.636, 14.54], [1.962, 7.167, 17.818], [1.186, 10.736, 18.698], [7.849, 3.878, 15.681], [8.286, 5.721, 13.6], [3.124, 4.914, 13.596], [2.501, 6.159, 11.44], [9.822, 2.348, 16.483], [4.278, 6.559, 16.517], [5.338, 5.032, 14.741], [8.261, 2.052, 12.626], [9.728, 5.635, 15.56], [8.49, 8.872, 16.569], [10.092, 2.078, 14.096]]}, "run_times": ["melt and quench of 2 cells with the learned potential PET-MAD, 64 runs (160 atoms): 2,060 to 5,392 s each on 4 vCPUs (AMD EPYC, Intel Xeon).", "r²SCAN relaxation, 127 runs (160 atoms): 83 to 706 s each on 16 vCPUs (AMD EPYC, Intel Xeon).", "HSE06 single point, 4 runs (160 atoms): 406 to 810 s each on 16 vCPUs (AMD EPYC, Intel Xeon)."]}